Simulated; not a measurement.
{"formula": "Cs2KMnF6", "space_group": "I4/mmm", "property": "lattice thermal conductivity", "of": {"temperature_K": 300}, "method": {"name": "the phonons' Boltzmann equation with three-phonon, four-phonon and isotope scattering but none by spins, and wave-like tunnelling between branches, on forces from r²SCAN+U", "program": "The DFT code, phono3py 4.13 and FourPhonon 1.3, with our own scripts for the force constants", "known_error": "In our tests near 300 K, some in PBEsol, crystals that were too anharmonic for this method or had imaginary modes came out at 0.3 to 4 times the measured value."}, "notes": ["The crystal is taken as perfectly ordered, and any mixing of its elements on one kind of site, as in a solid solution, would usually lower the conductivity, and greatly if their masses differ widely.", "The forces are those of the ferromagnetic state that was calculated, at 0 K. Heat that the spins carry is left out, and so is their scattering of phonons. That scattering would lower the lattice's part, above all where the spins are disordered. In our test at 300 K, MnF₂, MnO and MnTe, and NiO and Fe₂O₃ with a U, came out at 0.7 to 1.4 times their measured conductivities, but Cr₂O₃ at 3.4 times.", "Wavevectors q are in the reciprocal axes of the conventional cell.", "The remaining notes are on the crystal's structure and ground state.", "In our tests on five chlorides and bromides, the gap in r²SCAN with a U was up to 1.5 eV too narrow. We have tested no fluoride, whose gap may be several eV too narrow.", "r²SCAN+U can choose the wrong magnetic order, or give one to a crystal that really has none.", "With a U, an order of the d orbitals can distort a crystal far more than it really does."], "caution": "Some of these results are doubtful; see the notes after them.", "structure": {"cell": {"a": 6.293, "c": 9.332}, "sites": [["Cs", "4d", 0, 0.5, 0.25], ["K", "2a", 0, 0, 0], ["Mn", "2b", 0, 0, 0.5], ["F", "4e", 0, 0, 0.2743], ["F", "8h", 0.2893, 0.2893, 0]], "relaxed_in": "r²SCAN+U (U = 1.7 eV on Mn)", "starting_structure": "a calculated one from the Materials Project"}, "values": {"conductivity_W_per_m_K": null}, "ground_state": {"method": "r²SCAN+U", "program": "dft", "energy_above_hull_meV_per_atom": 0, "magnetic_order": "ferromagnetic", "kind_of_order_is_decided_in_this_method": false}, "notes_on_the_results": {"notes": ["The conductivity isn't settled, since at 300 K the calculated widths of its phonons are on average 8.2% of their frequencies, and we trust this perturbation theory only up to 8%. Without four-phonon scattering, whose calculated rates are unsure once they are so high, the mean width would be 3.8%. The fitted force constants give no imaginary phonon.", "The solution itself came to 0.95 W/(m K), as a mean over directions. That and the figures below may be far off, and count as no values. In our tests, crystals that were too anharmonic mostly came out at 0.4 to 0.9 times their measured conductivities, but CuI at 4 times. The force constants were fitted to the forces in 82 randomly displaced supercells, with Born charges found by perturbation theory with PBEsol+U, on the crystal as relaxed in that, with a U of 3.9 eV on Mn.", "By direction, the solution came to 0.94 W/(m K) in the plane of a and b, and 0.97 along c.", "The heat capacity is 2.02 MJ/(m³ K). In displacements as large as classical thermal motion's, the cubic forces are 25% of the harmonic ones. The strongest bonds set that figure, which says little of a loosely held atom. Over all the modes, most of which carry little heat, the phonons' widths are on average 8.2% of their frequencies, and would be 3.8% without four-phonon scattering. Four-phonon collisions make 24% of the scattering of those that carry the heat.", "Half of the heat is carried by phonons below 43 cm⁻¹, and nine tenths below 210, in a spectrum that reaches 590 and whose widest gap runs from 403 to 527. Half is carried by free paths of over 7.3 nm, in modes that hold 1.4% of the heat capacity. Half is carried by phonons that are faster than 1.8 km/s, and half by those that live longer than 4.6 ps. These medians follow whichever modes still carry the heat, so more scattering can raise them.", "By frequency, in steps of 50 cm⁻¹ from zero, the shares of the heat are 63, 19, 4, 4, 2 and 4%, with 5% above 300. By branch, counted from the lowest at each wavevector, the first 6 carry 20, 24, 28, 1, 1 and 1%, and the other 24 together 24%.", "These are the 8 modes with the largest shares of the heat on this mesh of 810 wavevectors, each with its number of equivalent wavevectors, its frequency, speed and lifetime, and their joint share: branch 3 at q = (1/9, 0, 1/5), ×8, 34 cm⁻¹, 3.3 km/s, 8.8 ps, 4.8%; branch 3 at q = (1/9, 0, 0), ×4, 22 cm⁻¹, 3.7 km/s, 13 ps, 4.4%; branch 3 at q = (1/9, 1/9, 1/5), ×8, 40 cm⁻¹, 3.1 km/s, 6.9 ps, 2.9%; branch 3 at q = (0, 0, 1/5), ×2, 28 cm⁻¹, 3.6 km/s, 14 ps, 2.8%; branch 3 at q = (1/9, 1/9, 0), ×4, 33 cm⁻¹, 3.5 km/s, 10 ps, 2.7%; branch 2 at q = (1/9, 0, 1/5), ×8, 20 cm⁻¹, 2.1 km/s, 11 ps, 2.3%; branch 2 at q = (1/9, 0, 0), ×4, 14 cm⁻¹, 2.2 km/s, 16 ps, 1.9%; branch 3 at q = (2/9, 1/9, 1/5), ×16, 51 cm⁻¹, 2.5 km/s, 4.5 ps, 1.9%. The modes nearest Γ also stand for the longer waves that the mesh misses, so their shares, and those of the lowest frequencies, depend on the mesh. The four-phonon rates are sampled at random, so the lifetime and share of a mode that is scattered mostly that way can be far off.", "It would be 38% higher without four-phonon scattering, the same with one isotope of each element, and the same by relaxation times. Tunnelling between modes gives 20% of it, or 0.19 W/(m K), which is left out of the shares of the heat above. Our own correction for the longest sound waves, which phono3py's mesh samples poorly, gives 9% of the conductivity. In grains of 100 nm, whose walls scatter every phonon, it is 0.86 W/(m K), or 91% as much. That includes 0.19 W/(m K) of tunnelling, which was calculated again with the walls' scattering added to the modes' widths. Of the heat in those grains, tunnelling aside, half is carried below 46 cm⁻¹ and nine tenths below 222, and the lowest three branches carry 69%. Tunnelling isn't calculated again for the mean values without four-phonon scattering and with one isotope of each element, but is held at 0.19 W/(m K).", "By the fitted force constants, the lowest optical mode at Γ is 64 cm⁻¹, moving the atoms mostly along c, with 100% of its kinetic energy on Cs; and the lowest mode of the waves that double the cell, at q = (1/2, 0, 1/2), is 52 cm⁻¹, with 85% of its kinetic energy on Cs. A mode can be low because its atoms are heavy, so these shares needn't show which atom is held most loosely.", "At 300 K its phonons are strongly damped. Heat then also shifts their frequencies, which is left out, and can change the value by a third or more.", "A separate calculation of its harmonic spectrum, by frozen waves, found no imaginary mode at its own wavevectors.", "The remaining notes are on the crystal's structure and ground state.", "The crystal's relaxation began in space group Fm-3m with 10 atoms in the primitive cell, and didn't keep that symmetry.", "The magnetic order is undecided, since the lowest states are too close to rank with confidence."]}, "run_times": {"this_property": ["Drawing of randomly displaced supercells: 1 s on 4 vCPUs (Intel Xeon).", "r²SCAN+U single point, 86 runs (spin-polarised): from 14 s (30 atoms, 12 k-points) to 79 s (50 atoms, 16 k-points) on 16 vCPUs, summing to 42 min.", "PBEsol+U single point, 5 runs (10 atoms, spin-polarised): from 4 s (3×3×3 k-mesh, light settings) to 11 s (200 k-points) on 4 vCPUs (Intel Xeon), summing to 34 s.", "PBEsol+U search for the lowest filling of the orbitals, 2 runs (10 atoms, 16 k-points, spin-polarised, light settings): 3 to 4 s each on 4 vCPUs (Intel Xeon).", "PBEsol+U relaxation (10 atoms, 75 k-points, spin-polarised, 5 steps): 11 s on 4 vCPUs (Intel Xeon).", "PBEsol+U single point with band energies, 3 runs (10 atoms, 200 k-points, spin-polarised): from 13 s (bands at 40 k-points) to 18 s (bands at 61 k-points) on 4 vCPUs (Intel Xeon), summing to 44 s.", "PBEsol+U DFPT permittivity and Born charges with their ground state (10 atoms, 75 k-points, further k-points of its own for the field's response, spin-polarised): 15 s on 16 vCPUs (Intel Xeon).", "phono3py and FourPhonon, phonon Boltzmann transport with three-phonon scattering and randomly sampled four-phonon processes, after a fit of force constants to given forces (10 atoms, 810 three-phonon q-points): 2.1 min on 16 vCPUs (Intel Xeon).", "Together these used 12 vCPU-hours."]}}